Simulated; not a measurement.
{"formula": "SrYPt2Ga2", "space_group": "P-3m1", "property": "Bader charges", "method": {"name": "r²SCAN, with Bader's analysis of the density", "program": "our DFT code", "known_error": "In our tests on over 100 crystals, our DFT code's and VASP's mean charges of an element differed by 0.01 e in the median, and by about 0.3 e at most, in perchlorates, where our DFT code's match a calculation with all the electrons."}, "notes": ["A Bader charge is not an oxidation state: in a salt it's usually smaller, and in an alloy it also counts how the atoms share the space.", "Our own script averages the atoms' charges, and gives any maximum of the density on a bond between two like atoms of a non-metal or metalloid to those atoms.", "Electrons between the atoms, as in an electride, count as an atom's unless the density has a maximum there.", "The values leave out spin–orbit coupling."], "structure": {"cell": {"a": 4.412, "c": 7.818}, "sites": [["Sr", "1a", 0, 0, 0], ["Y", "1b", 0, 0, 0.5], ["Pt", "2d", "1/3", "2/3", 0.2924], ["Ga", "2d", "1/3", "2/3", 0.7179]], "relaxed_in": "r²SCAN", "starting_structure": "a calculated one from the Alexandria database"}, "values": {"mean_charges_e": {"Sr": 1.42, "Y": 1.78, "Pt": -1.64, "Ga": 0.04}, "mean_basin_volumes_Å3": {"Sr": 19.6, "Y": 14.3, "Pt": 30.0, "Ga": 19.0}}, "ground_state": {"method": "r²SCAN", "program": "our DFT code", "energy_above_hull_meV_per_atom": 16, "magnetic_order": "none"}, "run_times": {"this_property": ["Our DFT code, r²SCAN single point with Bader charges (6 atoms, 847 k-points): 23 s on 4 vCPUs (AMD EPYC)."]}}